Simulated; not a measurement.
{"formula": "PaOI3", "space_group": "C2/m", "property": "relaxed structure and formation energy", "method": {"name": "r²SCAN+rVV10", "program": "dft", "known_error": "On compounds of Pa to Cm in our tests, with or without rVV10, it missed over 50 measured formation enthalpies by 0.07 to 0.08 eV per atom and 147 volumes by 2.2% on average. Its competing phases and elements may have used any of our builds. Put on one zero, their energies agreed within 0.13 meV per atom in nine of ten, but about one magnetic run in fifty ended in another state."}, "notes": ["A learned potential took the relaxation's first steps, and DFT finished it. No distortion of lower symmetry was looked for, except any that an order of spins or orbitals brings, so the crystal may be unstable against one.", "The values with spin–orbit coupling rest on a further run, with no atom moved. All the others leave it out. With Pa to Cm we haven't tested the coupling's effect on the formation energy against measurement, and it can differ much between functionals and between programs.", "The hull is built from a list of measured and predicted phases of these elements, in the same method. Most of those were relaxed by a learned potential and then loosely by DFT, which in a few left the potential's cell as it was.", "In our tests the cohesive energies of Th to Cm missed by up to 1 eV per atom.", "A label such as I1 counts that element's sites, in the structure's order.", "The formation energy is relative to tetragonal Pa, O₂ molecules and solid I₂.", "Our list of phases has no other structure of this formula, so none was compared.", "Few compounds of Pa have been made, so a missing competing phase is likelier than usual.", "Protactinium has no stable isotope, so this crystal is radioactive.", "Where empty 5f levels set the gap, that in r²SCAN+rVV10 can be far narrower than a hybrid functional's, and we haven't tested it against measurement.", "With spin–orbit coupling a gap in r²SCAN+rVV10 is usually too narrow, so it needn't be nearer the real one than the gap without."], "structure": {"cell": {"a": 18.827, "b": 4.088, "c": 10.312, "beta": 118.77}, "sites": [["Pa", "4i", 0.1966, 0, 0.3277], ["O", "4i", 0.2764, 0, 0.5793], ["I", "4i", 0.0421, 0, 0.3266], ["I", "4i", 0.3358, 0, 0.279], ["I", "4i", 0.3819, 0, 0.9374]], "relaxed_in": "r²SCAN+rVV10", "before_relaxation": {"source": "a guess, made by putting other elements into another crystal's structure, and relaxing or resizing it with learned potentials", "space_group": "C2/m", "cell": {"a": 19.171, "b": 4.127, "c": 10.696, "beta": 117.96}, "sites": [["Pa", "4i", 0.2019, 0, 0.3358], ["O", "4i", 0.2726, 0, 0.5761], ["I", "4i", 0.0487, 0, 0.3298], ["I", "4i", 0.3411, 0, 0.2939], ["I", "4i", 0.3719, 0, 0.919]]}}, "values": {"formation_energy_eV_per_atom": -1.892, "energy_above_hull_meV_per_atom": 0, "cohesive_energy_eV_per_atom": 4.71, "band_gap_eV": 1.14, "gap_is_direct": true, "least_direct_gap_eV": 1.14, "density_g_per_cm3": 5.99, "volume_Å3_per_atom": 34.78, "magnetic_order": "none", "formation_energy_with_spin_orbit_eV_per_atom": -1.909, "band_gap_with_spin_orbit_eV": 0.89, "least_direct_gap_with_spin_orbit_eV": 0.89, "dimensions_of_bonding": 1, "is_polar": false, "nearest_neighbours_Å": {"Pa–O": 2.21, "Pa–I": 2.9}, "neighbours": {"Pa": "3 O (2 at 2.21 and 1 at 2.29 Å) and 4 I (2 at 2.90 and 2 at 3.15 Å) [PaO₃I₄ pentagonal bipyramid]", "O": "3 Pa (2 at 2.21 and 1 at 2.29 Å)", "I1": "1 Pa at 2.90 Å", "I2": "1 Pa at 2.90 Å", "I3": "2 Pa at 3.15 Å (81° apart)"}, "shortest_distances_of_other_pairs_Å": {"Pa–Pa": 3.74}, "lowest_mixture_of_other_formulas": [{"formula": "PaI5", "space_group": "P-1", "share_of_atoms": 0.6, "formation_energy_eV_per_atom": -1.032, "structure_is_by_analogy": true}, {"formula": "PaO2I", "space_group": "Cmcm", "share_of_atoms": 0.4, "formation_energy_eV_per_atom": -3.11, "structure_is_by_analogy": true}], "energy_above_that_mixture_meV_per_atom": -28}, "notes_on_the_results": {"notes": ["Through its 3 O and 4 I, Pa shares edges with 4 Pa.", "The strongest bonds, judged by their lengths, form chains, and the shortest contact between those is I–I at 3.99 Å.", "No moments survive from a start with parallel spins.", "The band gap is direct, at Γ. The valence bands are as high at the zone-boundary point k = (0, 0, 0.5), to within 0.01 eV. Here k is in the reciprocal axes of the conventional cell."]}, "run_times": {"relaxation_and_ground_state": ["The learned potential PET-MAD, first guess at the structure, which DFT may not use (10 atoms): 11 s on 4 vCPUs (AMD EPYC).", "r²SCAN+rVV10 single point, 2 runs (10 atoms): 8 s (24 k-points) and 35 s (36 k-points, spin-polarised) on 4 vCPUs (Intel Xeon).", "r²SCAN+rVV10 relaxation, 2 runs (10 atoms): 11 s (120 k-points, 2 steps) and 14 s (36 k-points, 9 steps) on 16 vCPUs (Intel Xeon).", "r²SCAN+rVV10 single point with band energies (10 atoms, 36 k-points, bands at 65 k-points): 10 s on 16 vCPUs (Intel Xeon).", "r²SCAN+rVV10 single point with band energies (10 atoms, 36 k-points, bands at 24 k-points): 21 s on 4 vCPUs (Intel Xeon).", "r²SCAN+rVV10+SOC single point with band energies, 2 runs (10 atoms, 24 k-points): 15 s (with a search for the band edges over many further k-points) and 18 s (bands at 10 k-points) on 16 vCPUs (Intel Xeon).", "Together these used 23 vCPU-minutes."]}}